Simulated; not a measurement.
{"formula": "AuSCl", "space_group": "P-1", "property": "relaxed structure and formation energy", "method": {"name": "r²SCAN+rVV10", "program": "dft", "known_error": "On layered crystals in our tests, it missed measured formation enthalpies by 0.08 eV per atom and volumes by 1.9% on average. Its competing phases and elements may have used any of our builds. Put on one zero, their energies agreed within 0.13 meV per atom in nine of ten, but about one magnetic run in fifty ended in another state."}, "notes": ["A learned potential took the relaxation's first steps, and DFT finished it. No distortion of lower symmetry was looked for, except any that an order of spins or orbitals brings, so the crystal may be unstable against one.", "The values with spin–orbit coupling rest on a further run, with no atom moved. All the others leave it out.", "The hull is built from a list of measured and predicted phases of these elements, in the same method. Most of those were relaxed by a learned potential and then loosely by DFT, which in a few left the potential's cell as it was.", "In our tests the cohesive energies of 22 transition metals missed by 0.4 eV per atom on average, and a compound carries its elements' errors in proportion.", "A label such as Au1 counts that element's sites, in the structure's order.", "The formation energy is relative to fcc Au, orthorhombic S₈ and Cl₂ molecules."], "caution": "Some of these results are doubtful; see the notes after them.", "structure": {"cell": {"a": 5.425, "b": 5.715, "c": 5.234, "alpha": 116.7, "beta": 87.05, "gamma": 102.76}, "sites": [["Au", "1a", 0, 0, 0], ["Au", "1e", 0.5, 0.5, 0], ["S", "2i", 0.0953, 0.4717, 0.1507], ["Cl", "2i", 0.3043, 0.1141, 0.355]], "relaxed_in": "r²SCAN+rVV10", "before_relaxation": {"source": "a calculated one from the Alexandria database", "space_group": "P-1", "cell": {"a": 5.509, "b": 5.773, "c": 5.883, "alpha": 115.04, "beta": 91.61, "gamma": 101.77}, "sites": [["Au", "1a", 0, 0, 0], ["Au", "1e", 0.5, 0.5, 0], ["S", "2i", 0.1079, 0.4689, 0.1326], ["Cl", "2i", 0.2921, 0.1126, 0.345]]}}, "values": {"formation_energy_eV_per_atom": -0.259, "energy_above_hull_meV_per_atom": 16, "cohesive_energy_eV_per_atom": 2.99, "band_gap_eV": 0.46, "gap_is_direct": false, "least_direct_gap_eV": 0.75, "density_g_per_cm3": 6.22, "volume_Å3_per_atom": 23.53, "magnetic_order": "none", "formation_energy_with_spin_orbit_eV_per_atom": -0.259, "band_gap_with_spin_orbit_eV": 0.48, "least_direct_gap_with_spin_orbit_eV": 0.65, "dimensions_of_bonding": 2, "is_polar": false, "nearest_neighbours_Å": {"S–S": 2.11, "Au–S": 2.29, "Au–Cl": 2.31}, "neighbours": {"Au1": "2 Cl at 2.31 Å and 2 S at 2.38 Å [AuCl₂S₂ square, angles 83 to 97°]", "Au2": "2 S at 2.29 Å (180° apart) and 2 Cl at 3.17 Å [AuS₂Cl₂, flat, with angles of 88, 92 and 180°; 4 more Cl at 3.45 to 3.53 Å]", "S": "1 S at 2.11 Å and 2 Au at 2.29 and 2.38 Å", "Cl": "2 Au at 2.31 and 3.17 Å (146° apart)"}, "shortest_distances_of_other_pairs_Å": {"Au–Au": 3.48}, "lowest_mixture_of_other_formulas": [{"formula": "AuS2Cl2", "space_group": "P-1", "share_of_atoms": 0.417, "formation_energy_eV_per_atom": -0.279, "structure_is_from": "Alexandria"}, {"formula": "Au2SCl2", "space_group": "P-1", "share_of_atoms": 0.417, "formation_energy_eV_per_atom": -0.303, "structure_is_from": "Alexandria"}, {"formula": "AuS", "space_group": "C2/m", "share_of_atoms": 0.167, "formation_energy_eV_per_atom": -0.089, "structure_is_from": "our own calculations"}], "energy_above_that_mixture_meV_per_atom": -2}, "notes_on_the_results": {"notes": ["With a gap as narrow as this crystal's, r²SCAN+rVV10 can put the wrong valley lowest, as it does in Ge.", "Through its 2 S and 2 Cl, each Au shares corners with 4 Au (Au–S/Cl–Au 96 to 146°).", "The strongest bonds, judged by their lengths, form layers, and the shortest contact between those is Au–Cl at 3.17 Å.", "The crystal lies 16 meV per atom above another structure of this formula, one built by analogy with a form of AuOCl, in space group R-3. That structure has a formation energy of −0.275 eV per atom and 26.6 Å³ per atom, and is listed with 18 atoms in its primitive cell. On its own mesh of k-points, that structure's gap is 1.6 eV in r²SCAN+rVV10.", "No moments survive from a start with parallel spins.", "The band gap is indirect, from the zone-boundary point k = (0, 0, 0.5) to the zone-boundary point k = (0, 0.5, 0). The least direct gap lies at the zone-boundary point k = (0, 0.5, 0). Here k is in the reciprocal axes of the conventional cell.", "In r²SCAN+rVV10, a gap as narrow as this crystal's is often half the real one, or less."]}, "run_times": {"relaxation_and_ground_state": ["The learned potential PET-MAD, first guess at the structure, which DFT may not use (6 atoms): 9 s on 4 vCPUs (Intel Xeon).", "r²SCAN+rVV10 single point, 2 runs (6 atoms): 4 s (100 k-points) and 9 s (64 k-points, spin-polarised) on 4 vCPUs.", "r²SCAN+rVV10 single point (6 atoms, 384 k-points): 7 s on 16 vCPUs (AMD EPYC).", "r²SCAN+rVV10 relaxation (6 atoms, 120 k-points, 9 steps): 6 s on 16 vCPUs (AMD EPYC).", "r²SCAN+rVV10 relaxation, 2 runs (6 atoms): 23 s (315 k-points, 5 steps) and 26 s (150 k-points, 4 steps) on 4 vCPUs (Intel Xeon).", "r²SCAN+rVV10 single point with band energies (6 atoms, 180 k-points, bands at 456 k-points): 9 s on 16 vCPUs (AMD EPYC).", "r²SCAN+rVV10 single point with band energies (6 atoms, 180 k-points, bands at 29 k-points): 9 s on 4 vCPUs (Intel Xeon 6975P-C).", "r²SCAN+rVV10+SOC single point with band energies (6 atoms, 100 k-points, bands at 13 k-points): 3 s on one H100 GPU.", "Together these used 11 vCPU-minutes and 3 s of an H100."]}}